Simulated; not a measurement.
{"step": "HCl* → Cl* + H*", "face": "Al₃Ta(110)", "about": "Part of a network of reactions for the thermal atomic layer deposition of Al3Ta on itself. The slab was cut from the crystal at rev-vdW-DF2's lattice (a = 3.846, c = 8.550 Å), and is 8.1 Å thick, with its lowest 57% of atoms held and Al outermost. In rev-vdW-DF2 it had the lowest surface energy of 23 endings of 9 low-index faces that aren't polar, each in its smallest cell, at chemical potentials midway between those of the film's equilibria with its two neighbouring solids. In rev-vdW-DF2's tests of this slab with Cl, CO and an adatom, a finer k-mesh than the energies' moved an energy of adsorption by up to 0.01 eV (0.7%), a wider cell (where the site was the same) by 0.01 eV (0.6%), and more held layers by 0.04 eV (2.3%), where the percentages are of those energies' mean size.", "method": "Plane-wave PAW DFT in our DFT code. rev-vdW-DF2 made the structures and vibrations, from starts that learned potentials proposed, and r²SCAN+rVV10, optB88-vdW and RPBE are single points on those structures. optB88-vdW is close kin to rev-vdW-DF2, so their agreement shows little, and RPBE has no dispersion, so it binds large fragments too weakly. A star marks what is adsorbed. Each fragment is alone in its cell on a clean face, where a film that grows is crowded and rough. Energies are electronic, with no zero-point energy unless they say so. The slab is Al66Ta18, with its lowest 48 atoms held, in a cell of 1.40 nm² by 25 Å, with a dipole correction. Its k-mesh is 2×2 shifted for structures and 3×3 for energies, which are extrapolated from a Gaussian smearing of 0.2 eV. Each energy had a search for lower electronic states. rev-vdW-DF2's also tested for a magnet, and the other methods have spin only where it found one. Wavenumbers are with the slab held still, so by the reduced mass the stretch of a bond to one of its atoms is too low, by up to about half where that atom is much the lighter. Reactants and products are each at their lowest found, and apart, from runs that aren't among those timed here. Free molecules and solids were relaxed in rev-vdW-DF2 too, in cells and meshes of their own, and each method has one cutoff for them and the slab. Atoms count as bonded within 1.22 times the sum of their covalent radii plus 0.1 Å, and hollows of different stacking aren't told apart.", "search": "The learned potential PET-MAD began 18 scans and 40 guesses with the bonds half made, and refined the lowest, which it also tried at 24 other places. Another learned potential climbed from 32 copies of the lowest tops. DFT tried 3 of the lowest paths, and a lower one may exist. Moves between sites and conformers are taken to be faster than the step. One calculator jumped between all these structures, which is the likely cause of any warning on its trajectory's energy.", "known_errors": ["Against 15 barriers of small molecules on Ru, Rh, Ir and NiAl, derived from measurements (three are those of functionals that match molecular beams, one of them RPBE), the mean absolute error was 0.41 eV (46% of the mean size) in rev-vdW-DF2, 0.50 (55%) in r²SCAN+rVV10, 0.35 (39%) in optB88-vdW and 0.16 (18%) in RPBE. On average rev-vdW-DF2 put the 7 from the gas 0.56 eV (77%) too low, the 5 splittings on the surface 0.29 eV (31%) too low and the 3 recombinations 0.28 eV (22%) too high. In rev-vdW-DF2, 29 differences between them of over 0.2 eV (0.87 on average) were 58% off, and 86% had the right sign. So rev-vdW-DF2 missed our pass mark (0.2 eV and 25%, with differences under 50% off and 85% right in sign). RPBE met it. Trends between faces are barely tested. No measured case had a halogen, a precursor or a large ligand, or was on Mo or a silicide.", "A random 162 steps were searched again on PET-MAD alone, about three times as hard and from another seed. In rev-vdW-DF2 its top was over 0.1 eV lower (about 14% of a typical barrier) in 24, and that much higher in 11. Only 10 of the lower ones were converged saddles that lead to the products, and those were at most 0.5 eV lower.", "As a test of the program alone, VASP made r²SCAN+rVV10 single points on the same structures for 1099 steps of smaller fragments without spin. Its barriers differed from our DFT code's by a mean 0.004 eV (0.6% of their mean size), and by at most 0.03."], "outcome": "The top is a saddle that was converged on DFT's forces, with a negative curvature along its mode. DFT relaxations from its two sides gave the structures before and after it. Those could stop at 0.05 eV/Å, so either may be a shelf and no true minimum.", "top_above_the_reactants_eV": {"rev-vdW-DF2": 0.15, "r²SCAN+rVV10": 0.16, "optB88-vdW": 0.18, "RPBE": 0.25, "range": "0.10 eV, 54% of their mean size (0.03 eV without RPBE)"}, "top_above_the_free_molecule_eV": {"rev-vdW-DF2": -0.13, "r²SCAN+rVV10": -0.12, "optB88-vdW": -0.12, "RPBE": 0.2, "range": "0.33 eV, 232% of their mean size (0.01 eV without RPBE)", "signs": "differ, but only by RPBE's"}, "reaction_energy_eV": {"rev-vdW-DF2": -1.28, "r²SCAN+rVV10": -1.33, "optB88-vdW": -1.34, "RPBE": -1.14, "range": "0.20 eV, 16% of their mean size (0.06 eV without RPBE)", "signs": "agree"}, "rates": {"about": "By transition-state theory, at kT/h over the highest in free energy of the top and the two sides, with no tunnelling, diffusion or count of equivalent paths. Where two fragments meet, a constant is per site, and is to be multiplied by both coverages. The adsorbate's atoms vibrate harmonically on a rigid slab, with imaginary modes and those under 50 cm⁻¹ raised to that, which understates the entropy of what is loosely bound.", "°C": [200, 300, 400], "forward": {"rev-vdW-DF2_zero_point_change_to_the_top_eV": -0.09, "rev-vdW-DF2_prefactor_over_the_top_at_300_°C_per_s": "1.3e+12", "log10_rate_constant_per_s": {"rev-vdW-DF2": [11.5, 11.6, 11.7], "r²SCAN+rVV10": [11.4, 11.5, 11.6], "optB88-vdW": [11.2, 11.3, 11.5], "RPBE": [10.4, 10.7, 10.9], "range": [1.1, 0.9, 0.8], "range_without_RPBE": [0.3, 0.3, 0.2]}}, "backward": {"rev-vdW-DF2_zero_point_change_to_the_top_eV": -0.07, "rev-vdW-DF2_prefactor_over_the_top_at_300_°C_per_s": "2.8e+13", "log10_rate_constant_per_s": {"rev-vdW-DF2": [-1.0, 1.6, 3.4], "r²SCAN+rVV10": [-1.6, 1.1, 3.0], "optB88-vdW": [-2.0, 0.7, 2.7], "RPBE": [-0.7, 1.8, 3.6], "range": [1.3, 1.1, 0.9], "range_without_RPBE": [1.0, 0.9, 0.7]}}, "from_the_gas": {"about": "Of an ideal gas that is trapped at every collision, and then either leaves or takes this step, on 15 sites a nm².", "collisions_per_site_and_s_at_10_Pa": [13000.0, 12000.0, 11000.0], "log10_chance_per_collision": {"rev-vdW-DF2": [-0.2, -0.3, -0.4], "r²SCAN+rVV10": [-0.2, -0.4, -0.5], "optB88-vdW": [-0.2, -0.3, -0.4], "RPBE": [-3.3, -2.9, -2.7], "range": [3.1, 2.6, 2.3], "range_without_RPBE": [0.0, 0.1, 0.1]}}}, "in_rev-vdW-DF2": {"apart": {"HCl*": "no bond to the slab", "Cl*": "Cl to 2 Al", "H*": "H to 2 Al"}, "along_the_path": {"before": {"eV_against_the_top_on_the_structures_mesh": -0.16, "parting_Cl1–H2_Å": 1.32, "bonded": "no bond to the slab"}, "top": {"eV_against_the_top_on_the_structures_mesh": 0.0, "parting_Cl1–H2_Å": 1.48, "bonded": "Cl to 1 Al"}, "after": {"eV_against_the_top_on_the_structures_mesh": -1.61, "parting_Cl1–H2_Å": 2.49, "bonded": "Cl to 2 Al; H to 1 Ta"}}, "at_the_top": {"bonds_to_the_slab_Å": {"Cl1–Al(s)": [2.66]}, "own_bonds_Å": {"Cl1–H2": 1.48}, "bader_charge_e": -0.39, "bader_charges_e": {"Cl1": -0.51, "H2": 0.12}, "work_function_eV": {"clean": 4.01, "with_it": 4.18}, "largest_move_of_a_slab_atom_Å": 0.06, "wavenumbers_cm-1": "445i 42 64 219 329 981", "structure_Å": "Cl1 0.00 0.00 2.49; H2 0.64 0.52 1.26; Al(s) -0.43 -0.92 0.03"}}, "notes": ["No barrier was sought between the gas and its adsorbed state."], "notes_on_the_results": {"doubts": ["The minimum just after the top lies 0.23 eV below the products apart, so the way back from there is that much higher."]}, "run_times": ["a search for a fragment's poses with the learned potential PET-MAD (86 atoms): 95 s on 16 vCPUs (AMD EPYC).", "a search for a step's saddles with the learned potential PET-MAD (86 atoms): 1,273 s on 16 vCPUs (Intel Xeon).", "rev-vdW-DF2 search for a saddle and its ends in our DFT code, with the learned potential PET-MAD choosing the steps, 2 runs (86 atoms): 401 to 699 s each on 16 vCPUs (AMD EPYC).", "rev-vdW-DF2 relaxation of a slab in our DFT code (84 atoms): 35 s on 16 vCPUs (AMD EPYC).", "rev-vdW-DF2 single point on a slab in our DFT code, with a search for lower electronic states, 3 runs (84 to 86 atoms): 18 to 240 s each on 16 vCPUs (AMD EPYC).", "r²SCAN+rVV10 single point on a slab in our DFT code, with a search for lower electronic states, 2 runs (84 to 86 atoms): 126 to 185 s each on 16 vCPUs (AMD EPYC, Intel Xeon).", "optB88-vdW single point on a slab in our DFT code, with a search for lower electronic states, 2 runs (84 to 86 atoms): 29 to 63 s each on 16 vCPUs (AMD EPYC, Intel Xeon).", "RPBE single point on a slab in our DFT code, with a search for lower electronic states, 2 runs (84 to 86 atoms): 28 to 53 s each on 16 vCPUs (AMD EPYC, Intel Xeon).", "searches for saddles and their ends with a learned potential, and not DFT (86 atoms): 5 s on one shared H100.", "rev-vdW-DF2 force constants of an adsorbate by finite differences in our DFT code (86 atoms): 146 s on 16 vCPUs (AMD EPYC)."]}